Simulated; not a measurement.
{"material": "amorphous Ti₀.₇Sc₀.₃O₁.₅₉N₀.₁₈ on monolayer MoS₂", "family": "amorphous insulators on monolayer channels", "design": {"channel": "MoS2", "host": "Ti", "guest": "Sc", "share": 0.3, "nitrogen": 0.1}, "what": "one periodic stack of amorphous Ti₀.₇Sc₀.₃O₁.₅₉N₀.₁₈ and monolayer MoS₂, with two interfaces", "formula": "Mo12Sc13Ti30H8N9O70S24", "method": "A stack is periodic, with one perfect trigonal prismatic sheet of 12 formula units between the two faces of a film of the insulator. The film was melted and quenched alone by the learned potential PET-MAD, with every mass set to 25 u, and four hydrogens on each face, which extra anions balance (two H₂O in an oxide). Restraints kept it within 21 Å, the anions apart, and each hydrogen on an anion near its face. That potential, with D3's dispersion, laid the sheet on the film and set the stack's height. Then r²SCAN+rVV10 relaxed its atoms for up to about eight steps at Γ, and r²SCAN at one other k-point lined up the sheet and the film's middle by the potentials at their atoms. The insulator's edges are medians over 6 cells of the glass alone, which PET-MAD quenched and r²SCAN relaxed. They are from PBE0 with 1/ε∞ of exact exchange, in one snapshot of PET-MAD's zero-point and 300 K vibrations. The sheet is cut from the 2H crystal, as r²SCAN+rVV10 relaxes that. Its edges are the free sheet's in HSE06, each moved as spin–orbit coupling moves r²SCAN's. The code is our DFT code, but for the crystal, the spin–orbit shifts and the glass's ε∞, which are VASP's.", "check_against_measurements": {"summary": "This method failed its check, against 20 barriers for holes by photoemission on MoS₂ and WS₂ of one or more layers. A change of insulator was 1.31 eV off (root mean square), where 0.5 was allowed and predicting no change gives 1.28. The values were 1.0 eV off, and the worst, one each of TiO₂ and ZnO, 2.5 eV. Three changes of channel on silica were 0.95 eV off, against 0.57. Six conduction edges by internal photoemission were from 0.4 eV too low to 1.4 eV too high. These figures are from before hydrogen was tethered to the anions in the melt. The channel's gap, which the barrier for electrons subtracts, is unchecked, as are the density, the permittivity and the bonds.", "properties": {}}, "caveats": ["The barriers rest on the dipoles of the film's faces, which the potential and the assumed amount of hydrogen set, and the standard errors leave that out. The potential feels no long-range field, and nothing keeps a film unpolarised. So a stack's barriers are for the film's middle, between faces whose own can differ by 2 eV. An insulator that is grown on a sheet may meet it quite differently, and its screening of the sheet's gap isn't included.", "A stack has a gap if r²SCAN gives it over 0.3 eV at its one k-point. The others are averaged in, and the mean is unsound if they are the majority.", "By our own rule, a cell is partly crystallised if its cations' strongest Bragg peak is over half a perfect crystal's. Glassy ones have 0.15 to 0.4 of it, and some lie between.", "The hybrid's gaps of these glasses can miss those of real films by about 2 eV either way. Silica's is 9.9 eV against a measured 8.9 (Afanas'ev and Stesmans, 2000).", "The quick quench leaves defects in some films, such as molecules of water, or silicon with under four anions."], "against_photoemission": "This very pair wasn't compared. In the check's TiO₂ on monolayer MoS₂, the barrier for holes is within 0.1 eV of one group's measured value. In the check's TiO₂ on multilayer MoS₂, the barrier for holes is 2.49 eV above one group's measured value. Those two groups' measurements conflict by about 2.5 eV, once the calculated change with thickness is allowed for. Nitrogen moves the valence edge, and this design may miss by another amount.", "this_stack": {"electron_barrier_ev": 1.065, "hole_barrier_ev": 0.948, "r2scan_gap_at_one_k_point_ev": 2.053}, "mean_of_all_stacks": {"electron_barrier_ev": 0.881, "hole_barrier_ev": 1.134, "percent_with_a_gap": 100.0}, "partly_crystallised": false, "strongest_bragg_peak_of_the_cations": 0.368, "closest_pair_across_without_hydrogen": {"atoms": "S–O", "angstrom": 2.95}, "hydrogens_on_no_anion": 0, "oxygens_with_two_or_more_hydrogens": 0, "quench_ps": 13.8, "structure_from_learned_potential": {"lattice_angstrom": [[11.0, 0.0, 0.0], [-5.5, 9.526, 0.0], [0.0, 0.0, 23.677]], "sites_fractional": [["Mo", 0.1817, 0.7005, 0.0724], ["S", 0.8492, 0.3664, 0.0056], ["S", 0.8476, 0.3663, 0.1362], ["Mo", 0.3483, 0.0319, 0.0708], ["S", 0.0156, 0.6987, 0.0059], ["S", 0.0137, 0.6988, 0.1372], ["Mo", 0.1808, 0.1979, 0.0707], ["S", 0.8475, 0.865, 0.0055], ["S", 0.8475, 0.8648, 0.1371], ["Mo", 0.349, 0.5326, 0.0719], ["S", 0.0123, 0.1968, 0.0062], ["S", 0.0143, 0.198, 0.1368], ["Mo", 0.5147, 0.8656, 0.0712], ["S", 0.183, 0.5359, 0.0081], ["S", 0.1816, 0.5325, 0.1376], ["Mo", 0.515, 0.365, 0.0708], ["S", 0.1806, 0.0313, 0.0049], ["S", 0.1815, 0.0328, 0.1364], ["Mo", 0.6814, 0.6982, 0.0712], ["S", 0.3478, 0.3661, 0.0054], ["S", 0.3481, 0.3644, 0.1365], ["Mo", 0.8466, 0.0307, 0.0715], ["S", 0.5147, 0.6987, 0.0057], ["S", 0.5154, 0.6995, 0.1372], ["Mo", 0.6817, 0.1987, 0.0708], ["S", 0.3476, 0.8644, 0.0055], ["S", 0.3492, 0.867, 0.1371], ["Mo", 0.8482, 0.5322, 0.0712], ["S", 0.5155, 0.1988, 0.0051], ["S", 0.5151, 0.1992, 0.1363], ["Mo", 0.0142, 0.8649, 0.0712], ["S", 0.682, 0.5317, 0.0055], ["S", 0.6808, 0.5313, 0.1366], ["Mo", 0.0143, 0.3654, 0.0716], ["S", 0.6813, 0.0315, 0.0055], ["S", 0.6809, 0.0324, 0.1368], ["Sc", 0.4876, 0.7513, 0.4622], ["O", 0.478, 0.3717, 0.5487], ["N", 0.1237, 0.3901, 0.687], ["O", 0.1992, 0.6312, 0.6038], ["Sc", 0.4076, 0.7545, 0.784], ["N", 0.0147, 0.3902, 0.7994], ["Ti", 0.6376, 0.391, 0.743], ["N", 0.8149, 0.7635, 0.3659], ["O", 0.0524, 0.854, 0.6419], ["Ti", 0.2285, 0.4619, 0.8316], ["O", 0.2756, 0.2861, 0.3469], ["Ti", 0.0402, 0.0456, 0.8209], ["O", 0.8444, 0.7443, 0.5028], ["O", 0.6283, 0.7757, 0.5294], ["O", 0.3586, 0.2366, 0.4486], ["Ti", 0.942, 0.3333, 0.7224], ["N", 0.7438, 0.6257, 0.6088], ["O", 0.4239, 0.5873, 0.3243], ["Ti", 0.6515, 0.6698, 0.666], ["O", 0.2231, 0.389, 0.4325], ["Sc", 0.9796, 0.802, 0.4195], ["Ti", 0.6411, 0.0727, 0.4194], ["O", 0.8034, 0.3878, 0.75], ["O", 0.478, 0.6149, 0.6367], ["O", 0.7215, 0.8545, 0.6811], ["O", 0.0561, 0.6586, 0.453], ["O", 0.9647, 0.1127, 0.3582], ["Ti", 0.7119, 0.4186, 0.3997], ["Ti", 0.1481, 0.2253, 0.6436], ["Sc", 0.9369, 0.2423, 0.5125], ["Sc", 0.621, 0.5828, 0.5146], ["Ti", 0.9534, 0.2499, 0.8549], ["O", 0.868, 0.0585, 0.8356], ["O", 0.8517, 0.1474, 0.7194], ["O", 0.0246, 0.0694, 0.6772], ["O", 0.3664, 0.724, 0.7017], ["O", 0.4151, 0.5617, 0.5143], ["O", 0.1557, 0.8463, 0.546], ["O", 0.0843, 0.7313, 0.3474], ["O", 0.7285, 0.6904, 0.8752], ["O", 0.5547, 0.0664, 0.4933], ["O", 0.9098, 0.4124, 0.6498], ["O", 0.4371, 0.0995, 0.5786], ["Ti", 0.3666, 0.6399, 0.5749], ["O", 0.557, 0.9535, 0.7478], ["Ti", 0.0397, 0.9028, 0.7177], ["O", 0.8124, 0.2897, 0.8739], ["O", 0.9359, 0.9584, 0.4435], ["Ti", 0.3227, 0.4885, 0.6917], ["O", 0.5649, 0.6303, 0.4298], ["Ti", 0.7862, 0.4484, 0.6069], ["O", 0.7087, 0.0823, 0.3498], ["O", 0.1825, 0.0472, 0.7625], ["O", 0.9653, 0.5993, 0.8639], ["Sc", 0.2875, 0.3479, 0.5081], ["O", 0.1535, 0.9751, 0.3897], ["N", 0.3315, 0.3292, 0.6788], ["O", 0.0829, 0.1922, 0.4968], ["O", 0.5892, 0.2294, 0.4097], ["Sc", 0.1211, 0.1415, 0.4153], ["Ti", 0.8058, 0.934, 0.3761], ["O", 0.0938, 0.4335, 0.3374], ["O", 0.0457, 0.7638, 0.7546], ["O", 0.765, 0.0547, 0.5474], ["O", 0.3463, 0.5249, 0.7688], ["O", 0.5964, 0.7605, 0.801], ["Ti", 0.4219, 0.2622, 0.3697], ["Sc", 0.7454, 0.9542, 0.7639], ["O", 0.3896, 0.1115, 0.3268], ["Ti", 0.0771, 0.438, 0.6113], ["N", 0.5886, 0.4412, 0.3532], ["Ti", 0.2419, 0.9693, 0.6044], ["O", 0.4643, 0.8529, 0.595], ["Ti", 0.2605, 0.4521, 0.3617], ["O", 0.4935, 0.2222, 0.7619], ["O", 0.2804, 0.6403, 0.391], ["O", 0.9919, 0.2313, 0.6005], ["O", 0.4724, 0.8889, 0.4045], ["O", 0.8957, 0.9277, 0.5785], ["O", 0.6477, 0.0685, 0.6424], ["O", 0.6274, 0.8197, 0.3361], ["O", 0.6997, 0.9322, 0.4432], ["O", 0.429, 0.4891, 0.8618], ["Sc", 0.8334, 0.0448, 0.6334], ["O", 0.0694, 0.9372, 0.8665], ["Ti", 0.9191, 0.7606, 0.5787], ["O", 0.3102, 0.713, 0.5099], ["Ti", 0.2379, 0.9343, 0.3253], ["Ti", 0.1225, 0.657, 0.5252], ["Ti", 0.618, 0.6377, 0.3574], ["O", 0.3434, 0.8431, 0.3009], ["O", 0.2271, 0.1299, 0.5986], ["N", 0.8222, 0.2857, 0.2688], ["Sc", 0.8988, 0.259, 0.3561], ["N", 0.3386, 0.9758, 0.6802], ["Ti", 0.8515, 0.4398, 0.8297], ["O", 0.2474, 0.4305, 0.5889], ["Ti", 0.5812, 0.0357, 0.5692], ["Sc", 0.5332, 0.2456, 0.498], ["O", 0.1309, 0.2367, 0.8349], ["Ti", 0.3504, 0.0415, 0.7547], ["Ti", 0.4707, 0.9074, 0.6772], ["O", 0.142, 0.9399, 0.2648], ["O", 0.0398, 0.449, 0.5302], ["O", 0.263, 0.6309, 0.847], ["O", 0.8873, 0.4524, 0.3755], ["Ti", 0.0841, 0.5919, 0.382], ["Ti", 0.6035, 0.6015, 0.8198], ["O", 0.6813, 0.459, 0.4705], ["O", 0.1054, 0.3855, 0.9039], ["O", 0.6357, 0.3744, 0.6627], ["N", 0.3266, 0.9051, 0.8117], ["Sc", 0.1057, 0.7878, 0.8339], ["O", 0.7049, 0.3078, 0.5594], ["O", 0.6847, 0.4684, 0.8184], ["O", 0.6257, 0.5685, 0.7339], ["Ti", 0.4302, 0.7749, 0.341], ["O", 0.9097, 0.9089, 0.7653], ["O", 0.8311, 0.2178, 0.4399], ["O", 0.946, 0.6025, 0.5693], ["Sc", 0.4436, 0.2733, 0.6225], ["Ti", 0.8076, 0.9079, 0.5095], ["H", 0.0452, 0.8671, 0.2622], ["H", 0.8435, 0.236, 0.2374], ["H", 0.7158, 0.2389, 0.2703], ["H", 0.8602, 0.3862, 0.2557], ["H", 0.3902, 0.9555, 0.8457], ["H", 0.0893, 0.4578, 0.9192], ["H", 0.4383, 0.4684, 0.9007], ["H", 0.7904, 0.6556, 0.8862]]}, "structure_after_r2scan": {"lattice_angstrom": [[11.0, 0.0, 0.0], [-5.5, 9.526, 0.0], [0.0, 0.0, 23.677]], "sites_fractional": [["Mo", 0.1539, 0.7461, 0.0758], ["S", 0.821, 0.4124, 0.0092], ["S", 0.8207, 0.4134, 0.1409], ["Mo", 0.3207, 0.0789, 0.0755], ["S", 0.988, 0.7465, 0.0092], ["S", 0.9869, 0.7456, 0.1414], ["Mo", 0.154, 0.245, 0.0753], ["S", 0.8206, 0.9122, 0.0097], ["S", 0.8207, 0.9112, 0.1419], ["Mo", 0.321, 0.5789, 0.0756], ["S", 0.9845, 0.2426, 0.0104], ["S", 0.9878, 0.2453, 0.1416], ["Mo", 0.4868, 0.9117, 0.0757], ["S", 0.154, 0.5798, 0.0102], ["S", 0.154, 0.5789, 0.1417], ["Mo", 0.4877, 0.4121, 0.0757], ["S", 0.1542, 0.0789, 0.0092], ["S", 0.1545, 0.0794, 0.1414], ["Mo", 0.6539, 0.7454, 0.0756], ["S", 0.3214, 0.4123, 0.0096], ["S", 0.3208, 0.4119, 0.1414], ["Mo", 0.8196, 0.0775, 0.0763], ["S", 0.4874, 0.7456, 0.0095], ["S", 0.4872, 0.7452, 0.1417], ["Mo", 0.6542, 0.2456, 0.0754], ["S", 0.3205, 0.9121, 0.0095], ["S", 0.3205, 0.9125, 0.1417], ["Mo", 0.8211, 0.5794, 0.0751], ["S", 0.4876, 0.2455, 0.0094], ["S", 0.4876, 0.2454, 0.1416], ["Mo", 0.9878, 0.9127, 0.0755], ["S", 0.6539, 0.579, 0.0094], ["S", 0.6545, 0.5789, 0.1414], ["Mo", 0.987, 0.4119, 0.0755], ["S", 0.654, 0.0782, 0.0097], ["S", 0.6528, 0.0784, 0.1418], ["Sc", 0.4908, 0.7327, 0.4608], ["O", 0.4834, 0.3569, 0.5461], ["N", 0.1306, 0.382, 0.6863], ["O", 0.2059, 0.6138, 0.6024], ["Sc", 0.4123, 0.7348, 0.7874], ["N", 0.0077, 0.3832, 0.7976], ["Ti", 0.635, 0.3711, 0.743], ["N", 0.8209, 0.746, 0.3637], ["O", 0.0626, 0.8488, 0.6386], ["Ti", 0.2849, 0.4543, 0.8481], ["O", 0.2811, 0.2704, 0.3444], ["Ti", 0.0528, 0.0505, 0.8195], ["O", 0.853, 0.7306, 0.5009], ["O", 0.6361, 0.7603, 0.5257], ["O", 0.3631, 0.22, 0.4463], ["Ti", 0.9434, 0.3209, 0.7218], ["N", 0.752, 0.6157, 0.6076], ["O", 0.4308, 0.5729, 0.3217], ["Ti", 0.6552, 0.6557, 0.6649], ["O", 0.2266, 0.3704, 0.4302], ["Sc", 0.9876, 0.7864, 0.4174], ["Ti", 0.647, 0.057, 0.4177], ["O", 0.7961, 0.3638, 0.7487], ["O", 0.4811, 0.5936, 0.6346], ["O", 0.7244, 0.8403, 0.6811], ["O", 0.0624, 0.6432, 0.4508], ["O", 0.9683, 0.0965, 0.3558], ["Ti", 0.7177, 0.4019, 0.3977], ["Ti", 0.1623, 0.2218, 0.6402], ["Sc", 0.9419, 0.2263, 0.5117], ["Sc", 0.6277, 0.5669, 0.5131], ["Ti", 0.9735, 0.2598, 0.8553], ["O", 0.8849, 0.068, 0.8352], ["O", 0.854, 0.1348, 0.7171], ["O", 0.0322, 0.0622, 0.6733], ["O", 0.3786, 0.6958, 0.704], ["O", 0.4213, 0.5444, 0.5123], ["O", 0.165, 0.8323, 0.5443], ["O", 0.0906, 0.7168, 0.3457], ["O", 0.7799, 0.6998, 0.863], ["O", 0.5634, 0.0531, 0.4924], ["O", 0.9154, 0.4017, 0.6498], ["O", 0.4454, 0.084, 0.5778], ["Ti", 0.37, 0.616, 0.5739], ["O", 0.5515, 0.9371, 0.7487], ["Ti", 0.0426, 0.9022, 0.7135], ["O", 0.8328, 0.2958, 0.8793], ["O", 0.9441, 0.9425, 0.4405], ["Ti", 0.3258, 0.4785, 0.6974], ["O", 0.5688, 0.614, 0.4273], ["Ti", 0.7924, 0.4416, 0.6075], ["O", 0.7117, 0.0719, 0.3475], ["O", 0.1912, 0.0235, 0.7609], ["O", 0.9686, 0.597, 0.8591], ["Sc", 0.2924, 0.3307, 0.5056], ["O", 0.1603, 0.9603, 0.386], ["N", 0.3401, 0.3219, 0.677], ["O", 0.0865, 0.1747, 0.4952], ["O", 0.5945, 0.2141, 0.4088], ["Sc", 0.1272, 0.1272, 0.4131], ["Ti", 0.812, 0.9172, 0.3737], ["O", 0.0997, 0.4172, 0.3349], ["O", 0.0129, 0.7434, 0.7472], ["O", 0.7683, 0.0379, 0.5467], ["O", 0.3532, 0.4998, 0.7756], ["O", 0.6093, 0.7531, 0.8018], ["Ti", 0.426, 0.2443, 0.3678], ["Sc", 0.7527, 0.9514, 0.766], ["O", 0.3971, 0.0952, 0.3245], ["Ti", 0.077, 0.4232, 0.6103], ["N", 0.5934, 0.4247, 0.3513], ["Ti", 0.2498, 0.9546, 0.6027], ["O", 0.4694, 0.8291, 0.5938], ["Ti", 0.2666, 0.4365, 0.3593], ["O", 0.4933, 0.1976, 0.7606], ["O", 0.2866, 0.6239, 0.3889], ["O", 0.9929, 0.2197, 0.5995], ["O", 0.4791, 0.8722, 0.4029], ["O", 0.9009, 0.9136, 0.5764], ["O", 0.6471, 0.0456, 0.6418], ["O", 0.6353, 0.8061, 0.3337], ["O", 0.7085, 0.9184, 0.4402], ["O", 0.4736, 0.4871, 0.8698], ["Sc", 0.8406, 0.0308, 0.6322], ["O", 0.0754, 0.9412, 0.8658], ["Ti", 0.9282, 0.7506, 0.5771], ["O", 0.3132, 0.6922, 0.5078], ["Ti", 0.2445, 0.9187, 0.3225], ["Ti", 0.1277, 0.6406, 0.5237], ["Ti", 0.6229, 0.6205, 0.3551], ["O", 0.3511, 0.8275, 0.2984], ["O", 0.2388, 0.1191, 0.5985], ["N", 0.8282, 0.2775, 0.2675], ["Sc", 0.9034, 0.2437, 0.354], ["N", 0.343, 0.9479, 0.6785], ["Ti", 0.8586, 0.4288, 0.8281], ["O", 0.2457, 0.407, 0.5847], ["Ti", 0.5835, 0.0122, 0.568], ["Sc", 0.5403, 0.2312, 0.4963], ["O", 0.1536, 0.242, 0.8362], ["Ti", 0.3595, 0.0128, 0.7533], ["Ti", 0.4774, 0.8838, 0.6764], ["O", 0.1493, 0.9232, 0.261], ["O", 0.0415, 0.4341, 0.5288], ["O", 0.3141, 0.6233, 0.8594], ["O", 0.8942, 0.4375, 0.3736], ["Ti", 0.091, 0.5769, 0.38], ["Ti", 0.6326, 0.6013, 0.8172], ["O", 0.6876, 0.4452, 0.4679], ["O", 0.1269, 0.3907, 0.9059], ["O", 0.639, 0.3668, 0.6628], ["N", 0.307, 0.8636, 0.809], ["Sc", 0.0877, 0.7852, 0.8244], ["O", 0.7091, 0.304, 0.5594], ["O", 0.6871, 0.452, 0.8174], ["O", 0.6338, 0.5592, 0.7341], ["Ti", 0.4383, 0.76, 0.3389], ["O", 0.9216, 0.921, 0.7644], ["O", 0.8378, 0.202, 0.438], ["O", 0.954, 0.5912, 0.5695], ["Sc", 0.4528, 0.2607, 0.6203], ["Ti", 0.8157, 0.8927, 0.5064], ["H", 0.0492, 0.8585, 0.2616], ["H", 0.844, 0.2251, 0.2356], ["H", 0.7223, 0.2362, 0.2698], ["H", 0.8714, 0.3793, 0.2553], ["H", 0.35, 0.8961, 0.8485], ["H", 0.1196, 0.4708, 0.9186], ["H", 0.4945, 0.4747, 0.9084], ["H", 0.8357, 0.6561, 0.8733]]}, "definitions": "The barrier for holes is the channel's valence edge less the insulator's, and that for electrons is the insulator's conduction edge less the channel's. By our own rule, the glass's valence edge passes over one filled level for every 20 anions, which in oxides usually puts it 0.2 to 0.7 eV under the highest, and with nitrogen can put it further. Its conduction edge passes over up to as many empty levels that are spread over fewer than ten atoms.", "run_times": ["r²SCAN and HSE06 on the channel in our DFT code, 2 runs (3 to 12 atoms): 8 to 30 s each on 16 vCPUs (AMD EPYC, Intel Xeon).", "melt, quench and vibrations of the glass with PET-MAD, 6 runs (102 atoms): 2,116 to 2,300 s each on 4 vCPUs (AMD EPYC).", "r²SCAN relaxation of the glass in our DFT code, 6 runs (102 atoms): 143 to 603 s each on 16 vCPUs (AMD EPYC, Intel Xeon).", "levels of the glass in our DFT code, once with HSE06 and twice with dielectric-dependent PBE0, 6 runs (102 atoms): 251 to 407 s each on 16 vCPUs (AMD EPYC, Intel Xeon).", "melt and quench of the film with PET-MAD, 16 runs (130 atoms): 1,699 to 2,487 s each on 4 vCPUs (AMD EPYC).", "relaxation of the sheet on the film with PET-MAD and D3, 16 runs (166 atoms): 475 to 849 s each on 4 vCPUs (AMD EPYC).", "r²SCAN+rVV10 relaxation of the stack in our DFT code, 16 runs (166 atoms): 68 to 219 s each on 16 vCPUs (AMD EPYC, Intel Xeon)."]}